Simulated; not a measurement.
{"formula": "TaTe4", "space_group": "P4/ncc", "property": "surface energy and work function", "of": {"face": "(1 0 1)", "termination": "Te (out of TaTe5), with Te at 0.26 Å, TaTe at 1.25 Å, TaTe4 (out of TaTe5) at 1.42 Å and Te at 1.68 Å beneath it as cut"}, "method": {"name": "r²SCAN+rVV10 on a slab", "program": "dft"}, "notes": ["The cut isn't flat, but goes round some atoms.", "The cut breaks 3.8 Ta–Te (2.80 to 2.91 Å), 3.8 Te–Te (2.98 Å) and 1.0 Ta–Ta (3.17 Å) bonds per nm², besides 1.9 Te–Te (3.36 Å) contacts, for the two new faces together.", "The slab is bare and stoichiometric. A learned potential (PET-OMat) chose its cut and starting positions, from which r²SCAN+rVV10 relaxed it, with its middle held.", "The values leave out spin–orbit coupling."], "caution": "Some of these results are doubtful; see the notes after them.", "values": {"surface_energy_J_per_m2": null, "work_function_eV": null}, "structure": {"origin_choice": 2, "cell": {"a": 9.272, "c": 20.661}, "sites": [["Ta", "4c", 0.25, 0.25, 0.0684], ["Ta", "4c", 0.25, 0.25, 0.2642], ["Ta", "4c", 0.25, 0.25, 0.4152], ["Te", "16g", 0.0062, 0.1652, 0.3354], ["Te", "16g", 0.0112, 0.1572, 0.9967], ["Te", "16g", 0.0355, 0.1533, 0.6662]], "relaxed_in": "r²SCAN+rVV10", "starting_structure": "a calculated one from the Materials Project", "slab": {"atoms": 120, "thickness_A": 16.9, "surface_cell": {"a": 9.27, "b": 22.65, "gamma": 90.0}}}, "ground_state": {"method": "r²SCAN+rVV10", "program": "dft", "energy_above_hull_meV_per_atom": 0, "magnetic_order": "none"}, "notes_on_the_results": {"notes": ["More than 3.5 Å below the face, neighbouring atoms move 0.6 Å against each other as the slab relaxes, so it may no longer be a piece of this crystal. So its figures are unreliable, and none is given as a value."], "on_the_method": {"known_error": "None applies, since it gives no value."}}, "run_times": {"this_property": ["The learned potential PET-OMat, first guess at the structure, which DFT may not use (60 atoms): 13 s on 4 vCPUs (AMD EPYC).", "The learned potential PET-OMat, screening and relaxations of candidate slabs, 6 runs: from 10 s (at most 112 atoms) to 7.0 min (at most 129 atoms, 7 faces) on 16 vCPUs (AMD EPYC), summing to 14 min.", "r²SCAN+rVV10 relaxation in a fixed cell, 4 runs (120 atoms, cell with vacuum): from 4.0 min (6 k-points, 7 steps) to 8.3 min (8 k-points, 8 steps) on 16 vCPUs (AMD EPYC), summing to 24 min.", "r²SCAN+rVV10 single point, 7 runs: from 53 s (60 atoms, 150 k-points) to 6.3 min (120 atoms, 18 k-points, cell with vacuum) on 16 vCPUs (AMD EPYC), summing to 23 min.", "Together these used 16 vCPU-hours.", "These runs were for 4 cuts of its faces together."]}}